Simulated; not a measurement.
{"formula": "CaIr2Al4", "space_group": "Pnma", "property": "Mössbauer parameters", "of": {"nucleus": "193Ir"}, "method": {"name": "r²SCAN", "program": "dft", "known_error": "These runs use's own PAW data, which differ from the ground state's."}, "notes": ["Spin–orbit coupling is left out, which can move the gradients at and beside Ir. In our tests it moved some heavy elements' by next to nothing, and Bi's in Bi₂Se₃ by over half.", "Where the asymmetry is near 1, the signs and Vzz's axis say little."], "structure": {"cell": {"a": 17.039, "b": 4.272, "c": 6.661}, "sites": [["Ca", "4c", 0.143, 0.25, 0.0328], ["Ir", "4c", 0.2119, 0.25, 0.5601], ["Ir", "4c", 0.4632, 0.25, 0.7476], ["Al", "4c", 0.0671, 0.25, 0.4879], ["Al", "4c", 0.2964, 0.25, 0.2551], ["Al", "4c", 0.3169, 0.25, 0.8517], ["Al", "4c", 0.4708, 0.25, 0.3635]], "relaxed_in": "r²SCAN", "starting_structure": "a calculated one from the Alexandria database"}, "values": {"sites": {"Ir1": {"isomer_shift_mm_per_s": 1.36, "quadrupole_splitting_mm_per_s": -2.19, "Vzz_1e21_V_per_m2": -12.5, "asymmetry": 0.94, "Vzz_axis": "along b"}, "Ir2": {"isomer_shift_mm_per_s": 1.4, "quadrupole_splitting_mm_per_s": 1.49, "Vzz_1e21_V_per_m2": 9.55, "asymmetry": 0.24, "Vzz_axis": "along c (towards a neighbouring Al)"}}, "mean_isomer_shift_mm_per_s": 1.38}, "ground_state": {"method": "r²SCAN", "program": "dft", "energy_above_hull_meV_per_atom": 127, "magnetic_order": "none"}, "notes_on_the_results": {"notes": ["The parameters are for atoms at rest. Velocities are for the γ ray of 73 keV. The splitting has the sign of eQVzz, for the ground level's tabulated quadrupole moment Q of +751 mb (Stone, IAEA, INDC(NDS)-0833, 2021). A site's number counts its element's sites in the structure's order.", "By Löwdin's projections in the DFT code, Ir1's d orbitals hold 8.27 electrons, and dxy + dx²−y² − (dxz + dyz)/2 − dz² is +0.05, with z along the axis of Vzz; Ir2's d orbitals hold 8.28 electrons, and dxy + dx²−y² − (dxz + dyz)/2 − dz² is −0.02, with z along the axis of Vzz. These counts move charge from anions to cations, so they compare only between sites with like neighbours, and to about 0.03 electron. A positive imbalance makes Vzz more positive, but uneven p orbitals, which aren't counted, often outweigh it.", "The isomer shift is against Ir metal, from the density at the nucleus by a straight line that is fitted to the measured shifts of 7 sites. So few sites make the known error itself unsure, and five of them are complex ions, which we calculated in salts of our own choice."]}, "run_times": {"this_property": ["r²SCAN single point with electric field gradients (28 atoms, 192 k-points): 2.0 min on 4 vCPUs (Intel Xeon).", "r²SCAN single point with electric field gradients on a coarser k-mesh as a check (28 atoms, 112 k-points): 44 s on 4 vCPUs (Intel Xeon).", "r²SCAN single point (28 atoms, 192 k-points): 43 s on 16 vCPUs (Intel Xeon).", "Together these used 22 vCPU-minutes."]}}